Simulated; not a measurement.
{"formula": "SrCo2In5", "space_group": "Immm", "property": "orbital make-up of the electronic states", "method": {"name": "r²SCAN, with Löwdin's projections of the states", "program": "our DFT code", "known_error": "In our tests on 61 crystals, our DFT code and VASP agreed within 0.05 eV on a centre and 1 point on a share nine times in ten, but another choice of orbitals often changes a share by 10 to 60% of itself, and typically moves a centre by 0.1 eV, or by 0.3 for an early metal's d and 0.7 for a metal's p."}, "notes": ["Our DFT code projects the states on free atoms' orbitals, made orthogonal by Löwdin's method, and our own script averages over energy, so counts and shares are approximate.", "A shell's centre is the mean energy of the middle 80% of its filled states, over all its element's atoms, and its marks are the means around their 10% and 90% points. Its count includes its share of the bonds, so a formally empty shell has one too.", "Energies are from the Fermi level, and states are counted down to −12 eV, or −17 for In 5s and In 5p. A shell may have gaps between its marks, so its centre is a mean and needn't be a level. Weight in a distant band can pull a mark far out, and the centre too.", "Densities of states are of both spins, and are converged to about 5%, except beside narrow peaks and in dips. Those at the Fermi level are averaged over about 0.1 eV, so beside a steep edge they take in its tail.", "The rest of the states lies in shells that aren't named, such as most elements' outer s, or in no orbital, as between the atoms. Most metals' empty p shells aren't projected on, so their neighbours' counts and shares take in part of that weight.", "The empty d shell of Sr is projected on for the shares, and not for the counts.", "The d shell of Sr is wide enough to take in part of the neighbours' states, so its weight at the Fermi level can be too high.", "These states are calculated without spin–orbit coupling, which would split In 5p.", "The remaining notes are on the crystal's structure and ground state.", "r²SCAN puts the magnetic metals Cr, Fe and Co too low in energy beside many of their compounds, so one that has been made can seem unstable, most of all where that element is among its competing phases.", "r²SCAN can give a metal moments that are too large, or that the real one lacks, and can choose the wrong order."], "caution": "The crystal's structure or ground state is in some doubt; see the notes after the results.", "structure": {"cell": {"a": 4.314, "b": 7.802, "c": 10.802}, "sites": [["Sr", "2a", 0, 0, 0], ["Co", "4j", 0.5, 0, 0.263], ["In", "2d", 0.5, 0, 0.5], ["In", "8l", 0, 0.1969, 0.3435]], "relaxed_in": "r²SCAN", "starting_structure": "a guess, made by putting other elements into a known structure and scaling its cell"}, "values": {"filled_shells": {"Co 3d": {"electrons_per_atom": 7.8, "centre_eV": -2.07, "lower_mark_eV": -3.4, "upper_mark_eV": -0.8}, "In 5s": {"electrons_per_atom": 1.2, "centre_eV": -5.56, "lower_mark_eV": -8.8, "upper_mark_eV": -1.8}, "In 5p": {"electrons_per_atom": 2.3, "centre_eV": -3.09, "lower_mark_eV": -7.4, "upper_mark_eV": -0.6}}, "states_at_the_fermi_level_per_eV_per_atom": 0.29, "mean_states_per_eV_per_atom_in_ranges_from_the_fermi_level": {"−1.5 to 0 eV": 0.78, "−0.3 to 0 eV": 0.4, "0 to 0.3 eV": 0.34, "0 to 1.5 eV": 0.45}, "shares_at_the_fermi_level_percent": {"In 5p": 42, "Co 3d": 38, "Sr 4d": 8, "In 5s": 6, "the rest": 5}, "states_at_the_fermi_level_per_eV_per_atom_of_its_element": {"Sr 4d": 0.17, "Co 3d": 0.44, "In 5s": 0.029, "In 5p": 0.19}}, "ground_state": {"method": "r²SCAN", "program": "our DFT code", "energy_above_hull_meV_per_atom": 134, "magnetic_order": "antiferromagnetic"}, "notes_on_the_results": {"notes": ["Within 1.5 eV of the Fermi level the density of states, per eV and atom and averaged over about 0.1 eV, is highest (1.16) at −1.35 eV. Within 1.5 eV of the Fermi level it is lowest (0.28) at +0.05 eV.", "The remaining notes are on the crystal's structure and ground state.", "In its magnetic order, a distortion strains the crystal by up to 0.3% and shifts atoms by up to 0.01 Å, which is averaged out in the structure that is given."]}, "run_times": {"this_property": ["Our DFT code, r²SCAN single point with density of states, 2 runs (16 atoms, 9×9×9 k-mesh, 16×16×16 k-mesh for the density of states, spin-polarised): 8.1 to 8.7 min each on 16 vCPUs (AMD EPYC).", "Of these, the runs added for the analysis of the shells (methods run: r²SCAN) used 2.2 vCPU-hours.", "Of these, the runs added for the analysis of the Fermi level (methods run: r²SCAN) used 2.3 vCPU-hours.", "A calculation may also rest on runs that weren't added for it."]}}